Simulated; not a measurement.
{"material": "amorphous Nb₀.₉In₀.₁O₂.₄ on 4H-SiC", "family": "amorphous insulators on GaN and silicon carbide", "design": {"channel": "4H-SiC", "host": "Nb", "guest": "In", "share": 0.1, "nitrogen": 0}, "what": "one cell of amorphous Nb₀.₉In₀.₁O₂.₄", "formula": "In3Nb27O72", "method": "Quenched from the melt with the learned potential PET-MAD, which also gave the vibrations, and relaxed with its cell in r²SCAN (our DFT code). The gap with vibrations is from one snapshot, so its difference from the gap at rest is noisy. A gap is at Γ. It passes over one filled level for every 20 anions, and up to as many empty ones that are spread over fewer than ten atoms. The number of empty levels that are passed over is 0 in r²SCAN, 0 in HSE06, and in dielectric-dependent PBE0 0 at rest and 1 in the snapshot. So those four gaps may not all end on the same level. With no empty level passed over in each, and the same filled ones, the gaps would be 3.55, 4.59, 5.26 and 4.65 eV. Our DFT code is version 0.2.0, and VASP is version 6.6.1, in our patched build r10. PET-MAD gives forces in two ways, as the gradient of its energy and by a quicker direct prediction, which needn't agree with it. This cell was quenched with the gradient, and the glasses in the method's own check against measurements with the direct forces. The optical permittivity is from r²SCAN in VASP.", "check_against_measurements": {"summary": "Barriers for holes were compared with 18 photoemission values from three groups, mostly of simple oxides on GaN. A change of insulator within one group's values was 0.63 eV off, against 1.03 eV for predicting no change, but among the metal oxides alone it was hardly better than predicting no change. Barriers for electrons failed the same check (1.6 eV off, no better than no change), and oxynitrides, the interface's own dipole and the other properties are unchecked.", "properties": {"barrier for holes": {"bar": "missed, with an error in a change of 0.63 eV, where 0.5 was allowed and predicting no change gives 1.03", "least_change_taken_as_resolved": "0.65 eV"}}, "failed": {"barrier for electrons": "an error in a change of 1.63 eV, against a bar of 0.50 and 1.60 for predicting no change"}}, "known_limit": "Against 12 measured cases on GaN and SiC, ten of this method's conduction edges were within about 0.8 eV, as often high as low. MgO's was about 3 eV too low, and that of an oxide of Al and Ti 1.5 eV too high. So a change in the barrier for electrons between insulators was no better than predicting none.", "caveats": ["By our own rule, a cell is partly crystallised if its cations' strongest Bragg peak is over half a perfect crystal's. Glassy ones have 0.15 to 0.4 of it, and some lie between.", "The hybrid's gaps of these glasses can miss those of real films by about 2 eV either way. Silica's is 9.9 eV against a measured 8.9 (Afanas'ev and Stesmans, 2000), and MgO's barriers on GaN are 2.3 eV for holes and 0.1 for electrons, against a measured 1.2 and 2.8 (Supardan and colleagues, 2019)."], "quench_ps": 14.1, "partly_crystallised": false, "density_g_cm3": 4.108, "optical_permittivity_zz": 4.17, "gap_ev": {"r2scan": 3.554, "hse06": 4.592, "dielectric_dependent_pbe0": 5.265, "dielectric_dependent_pbe0_with_vibrations": 4.694}, "cations": {"In": {"anions_around": 5.0, "median_bond_angstrom": 2.145}, "Nb": {"anions_around": 5.185, "median_bond_angstrom": 1.934}}, "largest_force_left_ev_angstrom": 0.051, "structure_from_learned_potential": {"lattice_angstrom": [[11.782, 0.0, 0.0], [0.0, 11.782, 0.0], [0.0, 0.0, 11.782]], "sites_fractional": [["In", 0.6301, 0.4981, 0.1949], ["O", 0.1485, 0.4883, 0.4262], ["Nb", 0.0616, 0.479, 0.7512], ["O", 0.397, 0.6786, 0.6651], ["Nb", 0.0547, 0.0374, 0.7371], ["O", 0.9745, 0.0855, 0.3169], ["O", 0.8511, 0.5638, 0.4287], ["Nb", 0.8777, 0.3222, 0.0736], ["O", 0.1983, 0.5753, 0.7296], ["O", 0.5938, 0.2211, 0.2303], ["O", 0.7524, 0.656, 0.6328], ["Nb", 0.6233, 0.0789, 0.1471], ["O", 0.7263, 0.2022, 0.4155], ["O", 0.4109, 0.8293, 0.1043], ["O", 0.806, 0.4527, 0.169], ["Nb", 0.893, 0.4516, 0.315], ["Nb", 0.4144, 0.6287, 0.5169], ["Nb", 0.7184, 0.556, 0.5183], ["In", 0.6429, 0.8609, 0.8096], ["Nb", 0.5557, 0.7874, 0.077], ["O", 0.5541, 0.5623, 0.492], ["O", 0.823, 0.9361, 0.4601], ["O", 0.3356, 0.8227, 0.83], ["O", 0.4915, 0.2748, 0.863], ["O", 0.7959, 0.7695, 0.8345], ["O", 0.6, 0.1329, 0.999], ["O", 0.3441, 0.4819, 0.537], ["O", 0.7908, 0.2033, 0.0858], ["O", 0.5669, 0.7557, 0.9237], ["Nb", 0.1502, 0.6194, 0.341], ["O", 0.5982, 0.6623, 0.1636], ["O", 0.116, 0.4343, 0.8905], ["Nb", 0.3209, 0.9868, 0.1482], ["Nb", 0.8376, 0.0753, 0.3864], ["O", 0.9725, 0.6089, 0.7729], ["O", 0.4728, 0.0402, 0.1899], ["O", 0.693, 0.4343, 0.3587], ["Nb", 0.7623, 0.8077, 0.5484], ["Nb", 0.7644, 0.3923, 0.7812], ["O", 0.6494, 0.8682, 0.6362], ["Nb", 0.6075, 0.2913, 0.3696], ["O", 0.9468, 0.9425, 0.7996], ["O", 0.9223, 0.7961, 0.621], ["Nb", 0.9845, 0.2752, 0.5669], ["O", 0.9556, 0.314, 0.2362], ["O", 0.4991, 0.2555, 0.4745], ["O", 0.3414, 0.395, 0.0378], ["O", 0.8372, 0.3992, 0.929], ["O", 0.0686, 0.9822, 0.5868], ["Nb", 0.3405, 0.9779, 0.842], ["O", 0.4188, 0.0315, 0.4703], ["O", 0.5064, 0.9899, 0.8341], ["O", 0.3481, 0.0322, 0.9924], ["O", 0.7242, 0.2463, 0.7892], ["O", 0.9168, 0.3626, 0.4563], ["Nb", 0.4246, 0.1453, 0.5883], ["O", 0.4722, 0.7805, 0.4604], ["O", 0.1154, 0.7831, 0.7194], ["O", 0.5813, 0.4192, 0.047], ["Nb", 0.1805, 0.3202, 0.9941], ["Nb", 0.3607, 0.8865, 0.4354], ["O", 0.0224, 0.2726, 0.021], ["O", 0.7212, 0.0218, 0.8282], ["O", 0.6281, 0.4646, 0.8263], ["O", 0.2312, 0.6681, 0.9556], ["O", 0.2943, 0.665, 0.4087], ["O", 0.0267, 0.1881, 0.719], ["O", 0.3464, 0.0501, 0.6938], ["Nb", 0.4987, 0.416, 0.9186], ["O", 0.1912, 0.8993, 0.0697], ["Nb", 0.9426, 0.7718, 0.8038], ["In", 0.1012, 0.205, 0.2797], ["O", 0.4824, 0.4151, 0.2637], ["Nb", 0.3316, 0.4017, 0.2071], ["O", 0.0751, 0.7224, 0.4431], ["Nb", 0.0841, 0.8213, 0.5741], ["O", 0.7272, 0.4313, 0.6175], ["O", 0.176, 0.0058, 0.8291], ["O", 0.2439, 0.856, 0.5349], ["Nb", 0.1385, 0.7577, 0.048], ["O", 0.2337, 0.2143, 0.9114], ["O", 0.9008, 0.1492, 0.533], ["Nb", 0.3089, 0.6552, 0.8066], ["O", 0.7037, 0.7251, 0.4358], ["O", 0.6438, 0.9187, 0.0985], ["O", 0.265, 0.5353, 0.2288], ["O", 0.308, 0.8909, 0.2907], ["O", 0.5514, 0.1481, 0.6784], ["O", 0.0092, 0.5415, 0.2721], ["O", 0.2913, 0.3231, 0.3525], ["Nb", 0.6109, 0.1262, 0.8362], ["O", 0.2253, 0.089, 0.2115], ["O", 0.1937, 0.3061, 0.1625], ["Nb", 0.2411, 0.3661, 0.4982], ["O", 0.1242, 0.7066, 0.1943], ["O", 0.0063, 0.7664, 0.9563], ["O", 0.4031, 0.5438, 0.8606], ["O", 0.1091, 0.2453, 0.4617], ["O", 0.7401, 0.0472, 0.2594], ["O", 0.3105, 0.2561, 0.5976], ["O", 0.1203, 0.3907, 0.6244], ["O", 0.9256, 0.3886, 0.7063]]}, "structure_after_r2scan": {"lattice_angstrom": [[11.766, 0.035, -0.105], [0.035, 12.064, -0.039], [-0.105, -0.039, 11.405]], "sites_fractional": [["In", 0.6339, 0.5017, 0.1945], ["O", 0.1519, 0.4869, 0.4324], ["Nb", 0.0601, 0.4871, 0.7523], ["O", 0.4114, 0.6764, 0.666], ["Nb", 0.0493, 0.0357, 0.7415], ["O", 0.9709, 0.0967, 0.3109], ["O", 0.86, 0.5649, 0.4377], ["Nb", 0.8882, 0.336, 0.0665], ["O", 0.1997, 0.5819, 0.7253], ["O", 0.5762, 0.2072, 0.2322], ["O", 0.7433, 0.6657, 0.6333], ["Nb", 0.6056, 0.0603, 0.1575], ["O", 0.7362, 0.2128, 0.3988], ["O", 0.3915, 0.8235, 0.1008], ["O", 0.8114, 0.4609, 0.165], ["Nb", 0.8932, 0.4532, 0.3182], ["Nb", 0.4206, 0.6308, 0.5115], ["Nb", 0.7213, 0.5649, 0.5162], ["In", 0.6348, 0.8591, 0.8073], ["Nb", 0.536, 0.7791, 0.0732], ["O", 0.559, 0.5686, 0.4716], ["O", 0.8199, 0.9449, 0.4602], ["O", 0.3342, 0.8236, 0.8202], ["O", 0.4951, 0.265, 0.8653], ["O", 0.7903, 0.7741, 0.84], ["O", 0.6056, 0.1196, 0.0073], ["O", 0.3544, 0.4837, 0.5376], ["O", 0.7991, 0.2253, 0.0742], ["O", 0.5495, 0.7511, 0.914], ["Nb", 0.1465, 0.6152, 0.3434], ["O", 0.5782, 0.6555, 0.1604], ["O", 0.1174, 0.4494, 0.8975], ["Nb", 0.3066, 0.983, 0.1511], ["Nb", 0.8394, 0.0836, 0.3877], ["O", 0.9691, 0.6129, 0.7664], ["O", 0.4597, 0.0206, 0.209], ["O", 0.7026, 0.4346, 0.3546], ["Nb", 0.761, 0.8153, 0.541], ["Nb", 0.76, 0.3926, 0.7794], ["O", 0.6437, 0.8701, 0.628], ["Nb", 0.6064, 0.2937, 0.3622], ["O", 0.9474, 0.9377, 0.8099], ["O", 0.9168, 0.799, 0.6205], ["Nb", 0.9899, 0.2767, 0.5736], ["O", 0.9674, 0.3273, 0.2336], ["O", 0.5117, 0.2502, 0.477], ["O", 0.3481, 0.3912, 0.0351], ["O", 0.8436, 0.4178, 0.922], ["O", 0.0592, 0.9793, 0.5866], ["Nb", 0.3448, 0.9738, 0.8397], ["O", 0.4109, 0.0325, 0.4662], ["O", 0.5084, 0.9878, 0.8393], ["O", 0.3435, 0.0309, 0.9958], ["O", 0.7285, 0.2454, 0.7948], ["O", 0.9199, 0.3625, 0.4582], ["Nb", 0.4285, 0.1433, 0.5875], ["O", 0.469, 0.7837, 0.4581], ["O", 0.1094, 0.7847, 0.727], ["O", 0.5846, 0.4125, 0.0484], ["Nb", 0.1829, 0.3217, 0.9859], ["Nb", 0.355, 0.8873, 0.4393], ["O", 0.0287, 0.2747, 0.0092], ["O", 0.7237, 0.0156, 0.827], ["O", 0.6213, 0.4515, 0.8217], ["O", 0.2427, 0.6733, 0.9557], ["O", 0.2928, 0.6639, 0.4121], ["O", 0.0259, 0.1847, 0.7243], ["O", 0.3494, 0.0513, 0.6919], ["Nb", 0.4917, 0.4039, 0.9219], ["O", 0.1766, 0.903, 0.0685], ["Nb", 0.937, 0.7734, 0.8069], ["In", 0.1043, 0.2114, 0.2823], ["O", 0.4898, 0.41, 0.2684], ["Nb", 0.3355, 0.3965, 0.2113], ["O", 0.0745, 0.7183, 0.4478], ["Nb", 0.0823, 0.8214, 0.577], ["O", 0.7315, 0.4398, 0.6154], ["O", 0.1782, 0.0076, 0.8251], ["O", 0.2426, 0.8559, 0.5456], ["Nb", 0.1444, 0.7576, 0.0472], ["O", 0.2373, 0.2249, 0.8926], ["O", 0.9002, 0.1552, 0.535], ["Nb", 0.3165, 0.6521, 0.8046], ["O", 0.7128, 0.7282, 0.4229], ["O", 0.6255, 0.9039, 0.1027], ["O", 0.2659, 0.5252, 0.2333], ["O", 0.2884, 0.886, 0.2951], ["O", 0.5596, 0.1344, 0.6768], ["O", 0.0071, 0.5481, 0.2734], ["O", 0.2936, 0.3214, 0.3579], ["Nb", 0.6224, 0.1246, 0.839], ["O", 0.2184, 0.089, 0.2163], ["O", 0.2026, 0.3014, 0.1584], ["Nb", 0.2482, 0.3715, 0.5094], ["O", 0.1356, 0.7034, 0.1952], ["O", 0.0068, 0.7544, 0.961], ["O", 0.4019, 0.5337, 0.8566], ["O", 0.1145, 0.2466, 0.4683], ["O", 0.7334, 0.0464, 0.2571], ["O", 0.3245, 0.2609, 0.6047], ["O", 0.1285, 0.3888, 0.6333], ["O", 0.9327, 0.3887, 0.7064]]}, "run_times": ["r²SCAN and HSE06 on the channel's crystal in our DFT code (8 atoms): 8 s on 16 vCPUs (Intel Xeon).", "melt and quench of the insulator on the channel with PET-MAD, 10 runs (275 atoms): 1,117 to 1,747 s each on 16 vCPUs (AMD EPYC, Intel Xeon).", "r²SCAN relaxation of the stack in our DFT code, 10 runs (371 atoms): 229 to 821 s each on 16 vCPUs (AMD EPYC, Intel Xeon).", "melt, quench and vibrations of the glass with PET-MAD, on its energy's gradient, 6 runs (102 atoms): 1,635 to 1,977 s each on 4 vCPUs (Intel Xeon).", "r²SCAN relaxation of the glass in our DFT code, 6 runs (102 atoms): 165 to 1,080 s each on 16 vCPUs (AMD EPYC, Intel Xeon).", "levels of the glass in our DFT code, once with HSE06 and twice with dielectric-dependent PBE0, 6 runs (102 atoms): 280 to 398 s each on 16 vCPUs (AMD EPYC)."]}